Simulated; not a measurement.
{"formula": "Hf6CuIn2", "space_group": "P-62m", "property": "plasma frequency and Fermi velocity", "method": {"name": "r²SCAN", "program": "The DFT code and BoltzTraP2 26.3.1", "known_error": "In our tests on 28 metals, its plasma frequencies missed the measured ones by 13% in the median and were mostly too high, most of all in the magnets Fe and FeSn, at 1.7 and 2.6 times the measured."}, "notes": ["BoltzTraP2 interpolated the bands from 120 irreducible k-points. The sums over the Fermi surface are at 300 K, without spin–orbit coupling. The plasma frequency is Drude's, unscreened. All electrons are taken to have one mean free path λ, which isn't calculated. Correlations that make electrons heavier are left out."], "caution": "Some of these results are doubtful; see the notes after them.", "structure": {"cell": {"a": 7.976, "c": 3.424}, "sites": [["Hf", "3f", 0.3898, 0, 0], ["Hf", "3g", 0.7486, 0, 0.5], ["Cu", "1a", 0, 0, 0], ["In", "2d", "1/3", "2/3", 0.5]], "relaxed_in": "r²SCAN", "starting_structure": "a calculated one from the Alexandria database"}, "values": {"plasma_frequency_eV": 3.86, "rms_fermi_velocity_1e5_m_per_s": 4.14, "resistivity_times_mean_free_path_1e-16_ohm_m2": 14.2, "lowest_plasma_frequency_eV": 1.68, "highest_plasma_frequency_eV": 6.25, "resistivity_times_mean_free_path_along_best_axis_1e-16_ohm_m2": 5.61, "resistivity_times_mean_free_path_along_worst_axis_1e-16_ohm_m2": 59.5}, "ground_state": {"method": "r²SCAN", "program": "dft", "energy_above_hull_meV_per_atom": 27, "magnetic_order": "none"}, "notes_on_the_results": {"notes": ["The plasma frequency is 1.68 eV in the ab plane and 6.25 along c, with a root mean square of 3.86. On their own k-mesh, these sums have 0.70 states per eV and atom at the Fermi level.", "The resistivity times λ is 59.5 × 10⁻¹⁶ Ω m² in the ab plane and 5.61 along c, with a harmonic mean of 14.2.", "Its free electrons move almost only along one direction. Such a metal often opens a gap by a Peierls distortion, which needs a larger cell or less symmetry than the relaxation allows."]}, "run_times": {"this_property": ["r²SCAN single point with band energies (9 atoms, 300 k-points, bands at 56 k-points): 45 s on 4 vCPUs (Intel Xeon).", "r²SCAN single point with band energies, 2 runs (9 atoms, 300 k-points): 23 s (bands at 120 k-points) and 35 s (bands at 320 k-points) on 16 vCPUs (Intel Xeon).", "BoltzTraP2, band interpolation and Boltzmann transport, 2 runs (9 atoms, 10 bands): 3 s (120 irreducible k-points) and 5 s (56 irreducible k-points) on 4 vCPUs (AMD EPYC).", "Together these used 19 vCPU-minutes."]}}